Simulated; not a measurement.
{"formula": "Sr2ZnIn8", "space_group": "P4/mmm", "property": "relaxed structure and formation energy", "method": {"name": "r²SCAN", "program": "dft", "known_error": "On alloys and other crystals with few anions or none in our tests, it missed measured formation enthalpies by 0.05 eV per atom and volumes by 1.5% on average. Its competing phases and elements may have used any of our builds. Put on one zero, their energies agreed within 0.13 meV per atom in nine of ten, but about one magnetic run in fifty ended in another state."}, "notes": ["The hull is built from a list of measured and predicted phases of these elements, in the same method. Most of those were relaxed by a learned potential and then loosely by DFT, which in a few left the potential's cell as it was.", "The states at the Fermi level are averaged over about 0.1 eV.", "A label such as In1 counts that element's sites, in the structure's order.", "The formation energy is relative to fcc Sr (ferromagnetic in r²SCAN, unlike the real metal; the moments lower that metal by about 8 meV per Sr atom), hcp Zn and tetragonal In.", "Our list of phases has no other structure of this formula, so none was compared."], "values": {"formation_energy_eV_per_atom": -0.286, "energy_above_hull_meV_per_atom": 92, "cohesive_energy_eV_per_atom": 2.49, "band_gap_eV": 0.0, "states_at_fermi_level_per_eV_per_atom": 0.45, "unenhanced_sommerfeld_coefficient_mJ_per_K2_per_mol_of_atoms": 1.07, "density_g_per_cm3": 6.5, "volume_Å3_per_atom": 26.92, "magnetic_order": "none", "dimensions_of_bonding": 3, "is_polar": false, "nearest_neighbours_Å": {"Zn–In": 2.88, "In–In": 3.04, "Sr–In": 3.35}, "neighbours": {"Sr": "12 In (4 at 3.35, 4 at 3.40 and 4 at 3.47 Å)", "Zn": "8 In at 2.88 Å [cube]", "In1": "4 Sr at 3.40 Å and 8 In (4 at 3.47 and 4 at 3.53 Å) [cuboctahedron]", "In2": "8 In (4 at 3.23 and 4 at 3.53 Å) and 4 Sr at 3.47 Å [cuboctahedron]", "In3": "2 Zn at 2.88 Å, 7 In (1 at 3.04, 2 at 3.23 and 4 at 3.47 Å) and 2 Sr at 3.35 Å"}, "shortest_distances_of_other_pairs_Å": {"Sr–Zn": 3.81}, "lowest_mixture_of_other_formulas": [{"formula": "SrZnIn3", "space_group": "I4mm", "share_of_atoms": 0.455, "formation_energy_eV_per_atom": -0.421, "structure_is_from": "the Materials Project"}, {"formula": "SrIn6", "space_group": "P4/nbm", "share_of_atoms": 0.318, "formation_energy_eV_per_atom": -0.297, "structure_is_from": "Alexandria"}, {"formula": "SrIn4", "space_group": "I4/mmm", "share_of_atoms": 0.227, "formation_energy_eV_per_atom": -0.407, "structure_is_from": "the Materials Project"}], "energy_above_that_mixture_meV_per_atom": 92}, "structure": {"cell": {"a": 4.901, "c": 12.328}, "sites": [["Sr", "2g", 0, 0, 0.3091], ["Zn", "1a", 0, 0, 0], ["In", "2e", 0, 0.5, 0.5], ["In", "2h", 0.5, 0.5, 0.2941], ["In", "4i", 0, 0.5, 0.1233]], "relaxed_in": "r²SCAN", "before_relaxation": {"source": "a guess, made by putting other elements into a known structure and scaling its cell", "space_group": "P4/mmm", "cell": {"a": 4.741, "c": 13.552}, "sites": [["Sr", "2g", 0, 0, 0.3307], ["Zn", "1a", 0, 0, 0], ["In", "2e", 0, 0.5, 0.5], ["In", "2h", 0.5, 0.5, 0.3228], ["In", "4i", 0, 0.5, 0.1516]]}}, "notes_on_the_results": {"notes": ["DFT reaches this structure both by itself and after a learned potential has taken the relaxation's first steps. No distortion of lower symmetry was looked for, except any that an order of spins or orbitals brings, so the crystal may be unstable against one.", "No lower state came from starting with parallel or opposed spins."]}, "run_times": {"relaxation_and_ground_state": ["The learned potential PET-MAD, first guess at the structure, which DFT may not use (11 atoms): 12 s on 4 vCPUs (AMD EPYC).", "r²SCAN single point, 10 runs (11 atoms): from 8 s (100 k-points, light settings) to 28 s (100 k-points, spin-polarised, light settings) on 4 vCPUs (Intel Xeon), summing to 2.6 min.", "r²SCAN single point, 2 runs (22 atoms, spin-polarised, light settings): 16 s (75 k-points) and 21 s (50 k-points) on 16 vCPUs (Intel Xeon).", "r²SCAN relaxation (11 atoms, 128 k-points, 5 steps): 18 s on 16 vCPUs (Intel Xeon).", "r²SCAN relaxation, 2 runs (11 atoms): 12 s (50 k-points, 6 steps) and 13 s (64 k-points, 3 steps) on 4 vCPUs (Intel Xeon).", "r²SCAN single point with band energies (11 atoms, 144 k-points, bands at 102 k-points): 9 s on 16 vCPUs (AMD EPYC).", "Together these used 30 vCPU-minutes."]}}